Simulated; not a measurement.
{"formula": "AgInSn", "space_group": "Ima2", "property": "Mössbauer parameters", "of": {"nucleus": "119Sn"}, "method": {"name": "r²SCAN", "program": "dft", "known_error": "In our tests its isomer shifts missed 27 measured ones by 0.12 mm/s on average, and its splittings were typically a quarter off, and too large for tin(II)."}, "notes": ["The parameters are for atoms at rest. Velocities are for the γ ray of 23.87 keV. The splitting has the sign of eQVzz, for the excited level's tabulated quadrupole moment Q of −132 mb (Stone, IAEA, INDC(NDS)-0833, 2021).", "The isomer shift is against CaSnO₃ or SnO₂, from the density at the nucleus by a straight line that is fitted to the measured shifts of 27 sites. How well it ranks similar crystals hasn't been tested.", "Spin–orbit coupling is left out, which can move the gradients at and beside In and Sn. In our tests it moved some heavy elements' by next to nothing, and Bi's in Bi₂Se₃ by over half.", "Where the asymmetry is near 1, the signs and Vzz's axis say little.", "The remaining notes are on the crystal's structure and ground state.", "r²SCAN puts grey tin, the reference for Sn, about 0.1 eV per atom too far below white tin, the metal (against the real difference in Mehl et al., arXiv:2010.07168). So a metal's formation energy can be about 0.1 eV too high for each Sn atom, as our fit to measured intermetallics also finds, with a wide scatter. That changes its energy above the hull only where elemental Sn is a competing phase."], "values": {"sites": {"Sn": {"isomer_shift_mm_per_s": 2.67, "quadrupole_splitting_mm_per_s": 0.36, "Vzz_1e21_V_per_m2": -3.88, "asymmetry": 0.84, "Vzz_axis": "towards a neighbouring In"}}}, "structure": {"cell": {"a": 5.805, "b": 6.9, "c": 6.874}, "sites": [["Ag", "4a", 0, 0, 0], ["In", "4b", 0.25, 0.1594, 0.3399], ["Sn", "4b", 0.25, 0.6541, 0.1526]], "relaxed_in": "r²SCAN", "starting_structure": "a calculated one from the Alexandria database"}, "ground_state": {"method": "r²SCAN", "program": "dft", "energy_above_hull_meV_per_atom": 89, "magnetic_order": "none"}, "notes_on_the_results": {"notes": ["By Löwdin's projections, Sn's valence shell holds 1.63 s and 2.53 p electrons, of which the p orbital along the axis of Vzz holds 0.83 electrons, and the two across it 0.85 each on average. These counts move charge from anions to cations, so they compare only between sites with like neighbours, and to about 0.03 electron. In our tests an imbalance of under 0.2 electron followed the gradient poorly. In a few test crystals an s electron was worth about +3.6 mm/s of shift, and a p electron −0.4."]}, "run_times": {"this_property": ["r²SCAN single point with electric field gradients (6 atoms, 2,916 k-points): 26 s on 16 vCPUs (AMD EPYC).", "r²SCAN single point with electric field gradients (6 atoms, 11×11×11 k-mesh): 38 s on 4 vCPUs (AMD EPYC).", "r²SCAN single point (6 atoms, 9×9×9 k-mesh): 34 s on 4 vCPUs (AMD EPYC).", "Together these used 12 vCPU-minutes."]}}